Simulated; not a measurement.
{"formula": "Cu2InAlTe4", "space_group": "I-4", "property": "point defect", "of": {"defect": "Si on Al's site"}, "method": {"name": "r²SCAN+rVV10 supercell at one k-point, searched from several starting structures in PBEsol, corrected for its size, and set against HSE06's band edges", "program": "VASP 6.6.1, with our DFT code for the band edges and the permittivity, and pydefect 0.10.1 for the correction", "known_error": "Twenty donors' levels were 0.15 eV from measured ones on average, but the seven deeper than 0.1 eV were 0.4 off and the worst 1.4; formation energies were 0.5 eV off for Schottky and Frenkel pairs, nearly all in halides, and a like calculation of neutral oxygen vacancies was 0.8 eV off."}, "notes": ["Charges from +1 to −1 were calculated, in a supercell of 48 atoms whose images lie 11.4 Å apart. There, at one mean-value k-point, away from Γ, VASP relaxed nine defect structures with PBEsol, and then, with r²SCAN+rVV10, the best at each charge that the defect held. A relaxation stops, often at its first step in the second functional, once it is predicted to gain under 4 meV more in the first or 8 meV in the second, and that gain is counted. One that runs out of steps may have up to 50 meV left. The size correction (after Kumagai and Oba) uses a static permittivity of 11.6 to 11.9 by axis.", "The remaining notes are on the crystal's structure and ground state.", "r²SCAN+rVV10 puts Cu's and Ag's filled d levels too high, so such a compound's gap is typically 0.6 to 1.1 eV too narrow, and can close.", "With spin–orbit coupling a gap in r²SCAN+rVV10 is usually too narrow, so it needn't be nearer the real one than the gap without."], "caution": "Some of these results are doubtful; see the notes after them.", "values": {"host_band_gap_eV": 1.55, "stable_charges": [1, 0, -1], "transition_levels": [{"charges": "+1/0", "above_valence_band_eV": 1.15, "below_conduction_band_eV": 0.4}, {"charges": "0/-1", "above_valence_band_eV": 1.22, "below_conduction_band_eV": 0.33}], "formation_energy_with_fermi_level_at_valence_band_top_eV": {"+1": 0.08, "0": 1.23, "-1": 2.45}, "formation_energy_with_fermi_level_in_mid_gap_eV": 0.85, "growth_for_these_energies": {"favours_the_defect": "most", "chemical_potentials_from_elements_at_0_K_eV": {"Si": -0.1, "Al": -1.22}, "in_equilibrium_with": ["solid CuInTe₂ from the Materials Project", "solid Cu₄Si from our own calculations", "solid Cu₃SiTe₄ from Alexandria", "solid InSiTe₃ from the Materials Project"]}, "unpaired_electrons": {"+1": 0, "0": 1, "-1": 0}, "capture_of_a_carrier": {"charge_before": 0, "captures": "hole", "zero_phonon_line_eV": 1.15, "relaxation_energy_eV": 0.2, "mean_phonon_energy_meV": 15, "huang_rhys_factor": 13.1, "classical_barrier_to_nonradiative_capture_eV": 1.11, "emission_peak_if_radiative_eV": 0.95, "emission_width_at_300_K_eV": 0.24}}, "structure": {"cell": {"a": 6.106, "c": 12.182}, "sites": [["Cu", "2a", 0, 0, 0], ["Cu", "2c", 0, 0.5, 0.25], ["In", "2b", 0, 0, 0.5], ["Al", "2d", 0, 0.5, 0.75], ["Te", "8g", 0.2286, 0.2372, 0.1303]], "relaxed_in": "r²SCAN+rVV10", "starting_structure": "a calculated one, made by putting other elements into a structure from the Materials Project or the Crystallography Open Database and relaxing it with the learned potential PET-OMat"}, "ground_state": {"method": "r²SCAN+rVV10", "program": "our DFT code", "energy_above_hull_meV_per_atom": 2, "magnetic_order": "none"}, "notes_on_the_results": {"notes": ["Aligned by the mean electrostatic potential, HSE06's valence-band top lies 0.43 eV below r²SCAN+rVV10's, and its conduction-band bottom 0.13 eV above r²SCAN+rVV10's, whose gap is 0.99 eV with the supercell's settings. These values leave out spin–orbit coupling, which narrows the ground state's gap by 0.18 eV. Unless it is said below, a deep level stays put while those edges move, so its depth changes by that edge's shift.", "At a charge of +1, it has 4 Te at 2.58 Å, where Al had 4 Te at 2.64 Å. At a charge of 0, with one unpaired electron and 74% of the atoms' spin on one Si and four Te, it has 4 Te at 2.68 Å, where Al had 4 Te at 2.64 Å. At a charge of −1, it has 3 Te at 2.68 to 2.79 Å, 2 Cu at 2.83 to 2.86 Å and 1 In at 3.13 Å, where Al had 4 Te at 2.64 Å (of which 1 Te is now 4.31 Å away), and lies 1.9 Å off the site.", "These energies put the crystal 2 meV per atom above its competing phases of other formulas, which is within the functional's error, so it is taken as level with them, which narrows the chemical potentials' range or fixes them.", "At a charge of 0 the defect can capture a hole from the valence-band top, which frees 1.15 eV. The atoms then move, by 3.0 amu^½ Å in mass-weighted distance, and give 0.20 eV to phonons, so the emission peaks at 0.95 eV. Of that relaxation, 0.03 eV is the correction for the cell's size, mostly for the ions' polarisation beyond it. The motion and its forces are only those within the cell. By the forces that set off that motion, the phonons' mean energy is 15 meV, and so the Huang–Rhys factor is 13. That makes the band 0.13 eV wide at half its height in the cold, and 0.24 eV at 300 K. The two states' parabolas cross 1.1 eV up, which is the classical barrier to capture without light. Any error in HSE06's gap passes into these energies. Stiff modes rule the phonons' mean energy, so the Huang–Rhys factor is a lower bound. In our tests in GaN, this method's emission peaks were 0.15 to 0.9 eV too low.", "These further numbers aren't settled. At a charge of 0 the search for a trapped electron found one that is bound by 0.47 eV, but only 19% of it lies on its leading atom. The distortion that traps the electron costs 0.22 eV, so that its light would peak at 0.87 eV.", "The charge 0 is stable by only 0.04 eV, which is within this method's error, so it may not be stable at all. Only the nearest neighbours are listed, so longer bonds may be left out."]}, "run_times": {"this_property": ["Our DFT code, r²SCAN single point, 2 runs (8 atoms): 8 s (4×4×4 k-mesh) and 15 s (200 k-points) on 4 vCPUs (AMD EPYC).", "Our DFT code, r²SCAN single point with band energies, 3 runs (8 atoms): from 12 s (4×4×4 k-mesh, bands at 23 k-points) to 22 s (4×4×4 k-mesh, bands at 62 k-points) on 4 vCPUs (AMD EPYC), summing to 46 s.", "Our DFT code, HSE06 single point with band energies (8 atoms, 75 k-points, bands at 2 k-points): 67 s on 16 vCPUs (AMD EPYC).", "Our DFT code, r²SCAN DFPT Γ-point phonons, permittivity and Born charges with their ground state (8 atoms, 5×5×5 k-mesh, 7×7×7 k-mesh for the density and further k-points of its own for the field's response): 89 s on 16 vCPUs (AMD EPYC).", "pydefect, finite-size charge corrections, 14 runs: 2 to 3 s each on 4 vCPUs (Intel Xeon), summing to 31 s.", "Its runs, timed or not, include those on the perfect crystal, and any on an element, but not those behind its hull of competing phases."]}}